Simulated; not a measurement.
{"formula": "Rb3Ho(AsO4)2", "space_group": "P-3m1", "property": "relaxed structure and formation energy", "method": {"name": "r²SCAN", "program": "our DFT code", "known_error": "On compounds of trivalent lanthanides with 4f in the core in our tests, it missed measured volumes by 1.5% and five formation enthalpies by 0.1 eV per atom on average. Its competing phases and elements may have used any of our builds. Put on one zero, their energies agreed within 0.13 meV per atom in nine of ten, but about one magnetic run in fifty ended in another state."}, "notes": ["A learned potential took the relaxation's first steps, and DFT finished it. No distortion of lower symmetry was looked for, except any that an order of spins or orbitals brings, so the crystal may be unstable against one.", "The hull is built from a list of measured and predicted phases of these elements, in the same method. Most of those were relaxed by a learned potential and then loosely by DFT, which in a few left the potential's cell as it was.", "A label such as Rb1 counts that element's sites, in the structure's order.", "Our list of phases has no other structure of this formula, so none was compared.", "Ho is calculated as trivalent, with its 4f electrons held in the core, so their moment and levels are left out. Its PAW file is pslibrary's, regenerated with an added f projector that was set by agreement with VASP.", "Holding 4f in the core leaves false steps in formation energy from one lanthanide to the next. In our tests against measurement, and relative to La₂O₃, the sesquioxides in plain r²SCAN are bound too weakly by 0.4 eV for each Pr, 0.25 for Nd and 0.1 for Sm, and too strongly by up to 0.1 for Tb to Er and 0.2 for Tm. Gd's and Lu's, with 4f in the valence, are 0.15 and 0.2 too weak on that scale. The steps are smaller in alloys. The energy above the hull mostly cancels these steps. A frozen 4f shell overstates the lanthanides' contraction. In our r²SCAN tests against measured cells, insulators' volumes were typically 2% too large with Pr or Nd and 1 to 2% too small with Dy to Tm, against 0.5% too large with Y, La or Lu.", "The gap in r²SCAN is usually too narrow, but the 4f levels that are left out, above all Pr's and Tb's, can really lie inside a wide gap, and make the real one narrower still."], "structure": {"cell": {"a": 5.904, "c": 7.957}, "sites": [["Rb", "1a", 0, 0, 0], ["Rb", "2d", "1/3", "2/3", 0.2844], ["Ho", "1b", 0, 0, 0.5], ["As", "2d", "1/3", "2/3", 0.7395], ["O", "2d", "1/3", "2/3", 0.9468], ["O", "6i", 0.1779, 0.8221, 0.6619]], "relaxed_in": "r²SCAN", "before_relaxation": {"source": "a calculated one from the Alexandria database", "space_group": "P-3m1", "cell": {"a": 5.981, "c": 8.164}, "sites": [["Rb", "1a", 0, 0, 0], ["Rb", "2d", "1/3", "2/3", 0.2753], ["Ho", "1b", 0, 0, 0.5], ["As", "2d", "1/3", "2/3", 0.7354], ["O", "2d", "1/3", "2/3", 0.9417], ["O", "6i", 0.1766, 0.8234, 0.6601]]}}, "values": {"formation_energy_eV_per_atom": -2.222, "energy_above_hull_meV_per_atom": 0, "band_gap_eV": 4.62, "gap_is_direct": false, "least_direct_gap_eV": 4.74, "density_g_per_cm3": 4.83, "volume_Å3_per_atom": 17.16, "magnetic_order_without_4f_moments": "none", "dimensions_of_bonding": 3, "is_polar": false, "nearest_neighbours_Å": {"As–O": 1.65, "Ho–O": 2.23, "Rb–O": 2.69}, "neighbours": {"Rb1": "12 O (6 at 3.25 and 6 at 3.44 Å)", "Rb2": "7 O (1 at 2.69 and 6 at 2.99 Å) [3 more O at 3.40 Å]", "Ho": "6 O at 2.23 Å [HoO₆ octahedron]", "As": "4 O (1 at 1.65 and 3 at 1.70 Å) [AsO₄ tetrahedron]", "O1": "1 As at 1.65 Å and 4 Rb (1 at 2.69 and 3 at 3.44 Å)", "O2": "1 As at 1.70 Å, 1 Ho at 2.23 Å and 3 Rb (2 at 2.99 and 1 at 3.25 Å)"}, "shortest_distances_of_other_pairs_Å": {"Rb–Ho": 3.82}, "lowest_mixture_of_other_formulas": [{"formula": "Rb3AsO4", "space_group": "Pnma", "share_of_atoms": 0.571, "formation_energy_eV_per_atom": -1.857, "structure_is_by_analogy": true}, {"formula": "HoAsO4", "space_group": "I4_1/amd", "share_of_atoms": 0.429, "formation_energy_eV_per_atom": -2.651, "structure_is_from": "the Materials Project"}], "energy_above_that_mixture_meV_per_atom": -24}, "notes_on_the_results": {"notes": ["Through its 6 O, Ho shares corners with 6 As. Through its 4 O, As shares corners with 3 Ho. That count leaves out Rb.", "The formation energy is relative to bcc Rb, hcp Ho (taken without spin, though weak 5d moments would lower that metal by about 20 meV per atom in r²SCAN with 4f frozen), black As (not its usual form) and O₂ molecules.", "The relaxed crystal is itself among the listed phases, one from Alexandria.", "No moments survive from a start with parallel spins.", "The band gap is indirect, from K to Γ. The least direct gap lies at Γ."]}, "run_times": {"relaxation_and_ground_state": ["The learned potential PET-OMat, first guess at the structure, which DFT may not use (14 atoms): 11 s on 4 vCPUs (AMD EPYC).", "Our DFT code, r²SCAN single point, 2 runs (14 atoms): 19 s (240 k-points) and 22 s (36 k-points, spin-polarised) on 4 vCPUs (Intel Xeon).", "Our DFT code, r²SCAN relaxation (14 atoms, 36 k-points, 6 steps): 23 s on 4 vCPUs (Intel Xeon).", "Our DFT code, r²SCAN single point with band energies, 2 runs (14 atoms, 48 k-points): 13 s (bands at 7 k-points) and 31 s (bands at 39 k-points) on 4 vCPUs (Intel Xeon).", "Together these used 7.9 vCPU-minutes."]}}